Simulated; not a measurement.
{"formula": "Sr7CaMn2Fe6O24", "space_group": "Amm2", "property": "relaxed structure and formation energy", "method": {"name": "r²SCAN+U (U = 1.7 eV on Mn and 2.5 eV on Fe)", "program": "dft", "known_error": "On oxides and halides with a U in our tests, it missed measured formation enthalpies by 0.03 eV per atom and volumes by 1% on average. Its competing phases and elements may have used any of our builds. Put on one zero, their energies agreed within 0.13 meV per atom in nine of ten, but about one magnetic run in fifty ended in another state."}, "notes": ["A learned potential took the relaxation's first steps, and DFT finished it. No distortion of lower symmetry was looked for, except any that an order of spins or orbitals brings, so the crystal may be unstable against one.", "The hull is built from a list of measured and predicted phases of these elements, in the same method. Most of those were relaxed by a learned potential and then loosely by DFT, which in a few left the potential's cell as it was.", "The energies of the metals with a U, and of O₂, F₂ and Cl₂, each have a shift that is fitted to measured formation enthalpies.", "The states at the Fermi level are averaged over about 0.1 eV.", "A label such as Sr1 counts that element's sites, in the structure's order.", "The formation energy is relative to fcc Sr (ferromagnetic in r²SCAN, unlike the real metal; the moments lower that metal by about 8 meV per Sr atom), fcc Ca, Mn's fitted energy, Fe's fitted energy and O₂'s fitted energy.", "Our list of phases has no other structure of this formula, so none was compared.", "The relaxed crystal is itself among the listed phases, one from the Materials Project.", "r²SCAN+U can choose the wrong magnetic order, or give one to a crystal that really has none."], "caution": "Some of these results are doubtful; see the notes after them.", "structure": {"cell": {"a": 7.639, "b": 10.85, "c": 10.873}, "sites": [["Sr", "2a", 0, 0, 0], ["Sr", "2a", 0, 0, 0.4992], ["Sr", "2b", 0.5, 0, -0.001], ["Sr", "4d", 0, 0.2484, 0.2498], ["Sr", "4e", 0.5, 0.2489, 0.2499], ["Ca", "2b", 0.5, 0, 0.4986], ["Mn", "4c", 0.2509, 0, 0.2505], ["Fe", "4c", 0.2509, 0, 0.7488], ["Fe", "8f", 0.2508, 0.2491, 0.4996], ["O", "2a", 0, 0, 0.237], ["O", "2a", 0, 0, 0.7424], ["O", "2b", 0.5, 0, 0.2706], ["O", "2b", 0.5, 0, 0.7558], ["O", "4d", 0, 0.2522, 0.509], ["O", "4e", 0.5, 0.2439, 0.4907], ["O", "8f", 0.2636, 0.1245, 0.1255], ["O", "8f", 0.2445, 0.1246, 0.8734], ["O", "8f", 0.2383, 0.124, 0.3747], ["O", "8f", 0.26, 0.1224, 0.6237]], "relaxed_in": "r²SCAN+U (U = 1.7 eV on Mn and 2.5 eV on Fe)", "before_relaxation": {"source": "a calculated one from the Materials Project", "space_group": "Amm2", "cell": {"a": 7.78, "b": 11.065, "c": 11.063}, "sites": [["Sr", "2a", 0, 0, 0], ["Sr", "2a", 0, 0, 0.4988], ["Sr", "2b", 0.5, 0, 0], ["Sr", "4d", 0, 0.2494, 0.2494], ["Sr", "4e", 0.5, 0.2494, 0.2494], ["Ca", "2b", 0.5, 0, 0.4988], ["Mn", "4c", 0.2506, 0, 0.2499], ["Fe", "4c", 0.2506, 0, 0.7489], ["Fe", "8f", 0.2506, 0.2494, 0.4994], ["O", "2a", 0, 0, 0.2497], ["O", "2a", 0, 0, 0.7491], ["O", "2b", 0.5, 0, 0.2522], ["O", "2b", 0.5, 0, 0.7468], ["O", "4d", 0, 0.2497, 0.4994], ["O", "4e", 0.5, 0.2474, 0.4994], ["O", "8f", 0.2503, 0.1229, 0.1268], ["O", "8f", 0.2503, 0.1247, 0.8738], ["O", "8f", 0.2527, 0.1214, 0.3736], ["O", "8f", 0.2527, 0.1232, 0.6236]]}}, "values": {"formation_energy_eV_per_atom": -2.297, "energy_above_hull_meV_per_atom": 19, "band_gap_eV": 0.0, "states_at_fermi_level_per_eV_per_atom": 0.12, "unenhanced_sommerfeld_coefficient_mJ_per_K2_per_mol_of_atoms": 0.28, "density_g_per_cm3": 5.46, "volume_Å3_per_atom": 11.26, "magnetic_order": "ferromagnetic", "kind_of_order_is_decided_in_this_method": true, "net_moment_μB_per_formula_unit": 30.01, "dimensions_of_bonding": 3, "is_polar": true, "nearest_neighbours_Å": {"Fe–O": 1.9, "Mn–O": 1.91, "Ca–O": 2.48, "Sr–O": 2.58}, "neighbours": {"Sr1, Sr2, Sr3, Sr4 and Sr5": "12 O at 2.58 to 2.95 Å [SrO₁₂ cuboctahedron]", "Ca": "12 O at 2.48 to 2.80 Å [CaO₁₂ cuboctahedron]", "Mn": "6 O (2 at 1.91 and 4 at 1.92 Å) [MnO₆ octahedron]", "Fe1 and Fe2": "6 O at 1.90 to 1.94 Å [FeO₆ octahedron]", "O1": "2 Mn at 1.92 Å (171° apart) and 4 Sr (1 at 2.58, 2 at 2.70 and 1 at 2.85 Å)", "O2, O5 and O8": "2 Fe at 1.91 to 1.94 Å (174 to 177° apart) and 4 Sr at 2.62 to 2.82 Å", "O3": "2 Mn at 1.92 Å (167° apart), 1 Ca at 2.48 Å and 3 Sr (2 at 2.71 and 1 at 2.95 Å)", "O4, O6 and O10": "2 Fe at 1.90 to 1.93 Å (173 to 176° apart), 3 Sr at 2.62 to 2.82 Å and 1 Ca at 2.64 to 2.80 Å", "O7": "1 Mn at 1.92 Å, 1 Fe at 1.94 Å (Mn–O–Fe 174°) and 4 Sr at 2.63 to 2.78 Å", "O9": "1 Mn at 1.91 Å, 1 Fe at 1.92 Å (Mn–O–Fe 174°), 3 Sr (2 at 2.64 and 1 at 2.77 Å) and 1 Ca at 2.76 Å"}, "shortest_distances_of_other_pairs_Å": {"Ca–Mn": 3.3, "Sr–Mn": 3.3, "Ca–Fe": 3.31, "Sr–Fe": 3.31, "Mn–Mn": 3.81, "Fe–Fe": 3.81, "Sr–Sr": 3.82, "Sr–Ca": 3.82, "Mn–Fe": 3.83}, "lowest_mixture_of_other_formulas": [{"formula": "SrFeO3", "space_group": "Pm-3m", "share_of_atoms": 0.75, "formation_energy_eV_per_atom": -2.236, "structure_is_from": "the Materials Project"}, {"formula": "SrMnO3", "space_group": "C222_1", "share_of_atoms": 0.125, "formation_energy_eV_per_atom": -2.551, "structure_is_from": "the Materials Project"}, {"formula": "Ca2Mn3O8", "space_group": "C2/m", "share_of_atoms": 0.081, "formation_energy_eV_per_atom": -2.432, "structure_is_from": "the Materials Project"}, {"formula": "Ca2MnO4", "space_group": "I4_1/acd", "share_of_atoms": 0.044, "formation_energy_eV_per_atom": -2.784, "structure_is_from": "the Materials Project"}], "energy_above_that_mixture_meV_per_atom": 19}, "notes_on_the_results": {"notes": ["Through its 12 O, Sr1 shares faces with 6 Sr, 2 Mn and 6 Fe, and corners with 12 Sr. Through their 12 O, Sr2 and Sr5 each share faces with 4 Sr, 2 Ca, 2 Mn and 6 Fe, and corners with 12 Sr. Through their 12 O, Sr3 and Sr4 each share faces with 6 Sr, 2 Mn and 6 Fe, and corners with 8 Sr and 4 Ca. Through its 12 O, Ca shares faces with 6 Sr, 2 Mn and 6 Fe, and corners with 12 Sr. Through its 6 O, Mn shares faces with 7 Sr and 1 Ca, and corners with 2 Mn (Mn–O–Mn 167 to 171°) and 4 Fe. Through its 6 O, Fe1 shares faces with 7 Sr and 1 Ca, and corners with 6 Fe (Fe–O–Fe 175 to 177°). Through its 6 O, Fe2 shares faces with 7 Sr and 1 Ca, and corners with 2 Mn and 4 Fe (Fe–O–Fe 173 to 177°).", "Occupations of the d shells' natural orbitals, out of 1 for each spin, with U = 2.5 eV on Fe and 1.7 eV on Mn: Mn, majority 0.99 × 3, 0.57, 0.51 and minority 0.28, 0.26, 0.14, 0.13 × 2; Fe1, majority 1.00 × 3, 0.85 × 2 and minority 0.30 × 2, 0.18 × 3; Fe2, majority 1.00 × 3, 0.89, 0.86 and minority 0.29, 0.28, 0.17 × 2, 0.16.", "The electrons with a U may settle in several states, and this is the lowest that a search found in this cell.", "The crystal comes out as a metal with its U, which suits insulators: a U favours moments, and an order of charges or orbitals that would open a gap can be missed."]}, "run_times": {"relaxation_and_ground_state": ["The learned potential PET-OMat, first guess at the structure, which DFT may not use (40 atoms): 10 s on 4 vCPUs (AMD EPYC).", "r²SCAN+U single point, 50 runs: from 20 s (40 atoms, 3×3×3 k-mesh, spin-polarised) to 5.8 min (80 atoms, 100 k-points, spin-polarised) on 16 vCPUs, summing to 51 min.", "r²SCAN+U single point, 6 runs (40 atoms, 16 k-points, spin-polarised, light settings): 43 to 83 s each on 4 vCPUs (AMD EPYC), summing to 6.8 min.", "r²SCAN+U search for the lowest filling of the orbitals, 2 runs (40 atoms, 8 k-points, spin-polarised, light settings): 55 s to 11 min each on 4 vCPUs (AMD EPYC).", "r²SCAN+U relaxation, 4 runs (spin-polarised): from 1.8 min (40 atoms, 96 k-points, 5 steps) to 3.9 min (80 atoms, 48 k-points, 6 steps) on 16 vCPUs (AMD EPYC), summing to 11 min.", "r²SCAN+U single point with band energies, 2 runs (40 atoms, 200 k-points, spin-polarised): 1.8 min (bands at 4 k-points) and 3.5 min (bands at 88 k-points) on 16 vCPUs (AMD EPYC).", "Together these used 19 vCPU-hours."]}}